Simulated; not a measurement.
{"formula": "CsCaGaTe3", "space_group": "Cmcm", "property": "Bader charges", "method": {"name": "r²SCAN+rVV10, with Bader's analysis of the density", "program": "our DFT code", "known_error": "In our tests on over 100 crystals, our DFT code's and VASP's mean charges of an element differed by 0.01 e in the median, and by about 0.3 e at most, in perchlorates, where our DFT code's match a calculation with all the electrons."}, "notes": ["Sites are numbered by element in the order of the structure's list, and are given only where an element's atoms differ by 0.05 e or more.", "A Bader charge is not an oxidation state: in a salt it's usually smaller, and in an alloy it also counts how the atoms share the space.", "Our own script averages the atoms' charges, and gives any maximum of the density on a bond between two like atoms of a non-metal or metalloid to those atoms.", "The values leave out spin–orbit coupling.", "The remaining notes are on the crystal's structure and ground state.", "Without spin–orbit coupling, a narrow gap in r²SCAN+rVV10 of a compound of Sb, Te, Hg or Tl can be too wide as well as too narrow.", "With spin–orbit coupling a gap in r²SCAN+rVV10 is usually too narrow, so it needn't be nearer the real one than the gap without."], "values": {"mean_charges_e": {"Cs": 0.79, "Ca": 1.46, "Ga": 0.66, "Te": -0.97}, "charges_of_unlike_sites_e": {"Te1": -0.93, "Te2": -0.99}, "mean_basin_volumes_Å3": {"Cs": 40.0, "Ca": 14.5, "Ga": 18.0, "Te": 50.1}}, "structure": {"cell": {"a": 4.404, "b": 16.815, "c": 12.026}, "sites": [["Cs", "4c", 0, 0.2602, 0.25], ["Ca", "4a", 0, 0, 0], ["Ga", "4c", 0, 0.548, 0.25], ["Te", "4c", 0, 0.9473, 0.25], ["Te", "8f", 0, 0.3733, 0.5656]], "relaxed_in": "r²SCAN+rVV10", "starting_structure": "a calculated one from the Open Quantum Materials Database"}, "ground_state": {"method": "r²SCAN+rVV10", "program": "our DFT code", "energy_above_hull_meV_per_atom": 38, "magnetic_order": "none"}, "run_times": {"this_property": ["Our DFT code, r²SCAN+rVV10 single point with Bader charges (12 atoms, 120 k-points): 22 s on 16 vCPUs (Intel Xeon)."]}}